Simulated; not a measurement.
{"formula": "Hf2TiS6", "space_group": "C2/m", "property": "Seebeck coefficient against doping and temperature", "of": {"carriers": "holes"}, "method": {"name": "Boltzmann equation at a constant relaxation time, on r²SCAN's bands with spin–orbit coupling and without rVV10", "program": "The DFT code and BoltzTraP2 26.3.1", "known_error": "In our tests on 18 doped crystals with gaps under 1 eV in r²SCAN, it missed 76 measured coefficients by 24 μV/K in the median, and nine in ten by under 100. Our checks add no k-points between the lines that a note describes, so a value can occasionally be off by several times what they show, above all where many bands cross near an edge, as in a supercell."}, "notes": ["The undoped values hang on the gap, and the coefficient above all on the assumption that electrons and holes have the same relaxation time. At 300 K they hold only for a perfect crystal, since a real one's defects can outnumber so few carriers.", "Each mass is that of one parabolic band with as many holes and the same conductivity or Seebeck coefficient. Those are of the holes alone, and count the undoped crystal's own among them.", "The values without an axis are for grains of all orientations side by side. In so low a symmetry the axes are the conductivity's principal ones, which are found anew at each doping and temperature.", "While one sign of carrier conducts, the coefficient depends on how the relaxation time changes with energy, and not on its length. The second set of values has scattering in proportion to the density of states, which in doped crystals missed measurements by more, nearly always falling short, and sometimes had the wrong sign.", "The highest power factor is sought among the dopings of 10¹⁷ to 10²¹ per cm³ that give the coefficient the carriers' own sign, and leave the Fermi level within 0.5 eV of the gap.", "Doping only moves the Fermi level in the static crystal's bands, which is crude at 10²¹ per cm³. Phonon drag and polarons are left out, and whether the crystal can be so doped or so heated isn't calculated."], "caution": "Some of these results are doubtful; see the notes after them.", "structure": {"cell": {"a": 13.21, "b": 3.564, "c": 8.495, "beta": 105.65}, "sites": [["Hf", "4i", 0.3342, 0, 0.6719], ["Ti", "2a", 0, 0, 0], ["S", "4i", 0.0262, 0, 0.2949], ["S", "4i", 0.306, 0, 0.3623], ["S", "4i", 0.3689, 0, 0.9778]], "relaxed_in": "r²SCAN+rVV10", "starting_structure": "a calculated one from the Alexandria database"}, "values": {"net_doping_per_cm3": [1e+18, 1e+19, 1e+20, 1e+21], "seebeck_coefficient_microvolt_per_K": {"300 K": [586, 388, 191, 52], "600 K": [576, 461, 266, 99], "900 K": [155, 375, 313, 135]}, "seebeck_coefficient_with_scattering_by_density_of_states_microvolt_per_K": {"300 K": [574, 376, 176, 27], "600 K": [574, 432, 234, 62], "900 K": [262, 386, 273, 94]}, "seebeck_coefficient_by_axis_microvolt_per_K": {"best conducting": {"300 K": [569, 370, 173, 30], "600 K": [615, 432, 235, 64], "900 K": [-184, 443, 275, 97]}, "second": {"300 K": [646, 447, 245, 71], "600 K": [388, 515, 316, 124], "900 K": [465, 193, 355, 165]}, "third": {"300 K": [644, 446, 243, 72], "600 K": [663, 512, 317, 128], "900 K": [299, 458, 354, 159]}}, "conductivity_over_relaxation_time_1e18_per_ohm_m_s": {"300 K": [0.037, 0.37, 3.7, 36], "600 K": [0.042, 0.37, 3.7, 35], "900 K": [0.31, 0.49, 3.6, 34]}, "conductivity_over_relaxation_time_by_axis_1e18_per_ohm_m_s": {"best conducting": {"300 K": [0.087, 0.86, 8.2, 51], "600 K": [0.077, 0.71, 6.8, 47], "900 K": [0.4, 0.72, 5.7, 42]}, "second": {"300 K": [0.013, 0.13, 1.5, 29], "600 K": [0.026, 0.2, 2.1, 30], "900 K": [0.35, 0.42, 2.5, 31]}, "third": {"300 K": [0.013, 0.13, 1.5, 28], "600 K": [0.022, 0.2, 2.1, 29], "900 K": [0.18, 0.32, 2.5, 30]}}, "undoped_seebeck_coefficient_microvolt_per_K": {"300 K": null, "600 K": 109, "900 K": 110}, "undoped_seebeck_coefficient_with_scattering_by_density_of_states_microvolt_per_K": {"300 K": 201, "600 K": 256, "900 K": 230}, "undoped_seebeck_coefficient_by_axis_microvolt_per_K": {"best conducting": {"300 K": 1093, "600 K": -432, "900 K": -228}, "second": {"300 K": -994, "600 K": 627, "900 K": 462}, "third": {"300 K": 751, "600 K": 357, "900 K": 260}}, "undoped_conductivity_over_relaxation_time_1e18_per_ohm_m_s": {"300 K": 8.2e-06, "600 K": 0.018, "900 K": 0.3}, "undoped_conductivity_over_relaxation_time_by_axis_1e18_per_ohm_m_s": {"best conducting": {"300 K": 1.1e-05, "600 K": 0.025, "900 K": 0.41}, "second": {"300 K": 1.1e-05, "600 K": 0.022, "900 K": 0.32}, "third": {"300 K": 2e-06, "600 K": 0.0079, "900 K": 0.17}}, "undoped_carriers_of_each_sign_per_cm3": {"300 K": 120000000000000.0, "600 K": 2.9e+17, "900 K": 5.1e+18}, "fermi_level_below_the_valence_band_top_eV": {"300 K": [-0.12, -0.06, 0.01, 0.18], "600 K": [-0.28, -0.17, -0.04, 0.17], "900 K": [-0.33, -0.27, -0.1, 0.15]}, "conductivity_mass_in_electron_masses": {"300 K": [0.76, 0.76, 0.76, 0.79], "600 K": [0.77, 0.77, 0.77, 0.8], "900 K": [0.78, 0.78, 0.79, 0.82]}, "seebeck_mass_in_electron_masses": {"300 K": [2.0, 2.0, 1.9, 1.8], "600 K": [1.8, 1.8, 1.8, 1.8], "900 K": [1.8, 1.8, 1.8, 1.8]}, "highest_power_factor_over_relaxation_time_1e10_W_per_m_K2_s": {"300 K": 14, "600 K": 36, "900 K": 63}, "doping_at_that_power_factor_per_cm3": {"300 K": 2e+20, "600 K": 5e+20, "900 K": 9e+20}, "seebeck_coefficient_at_that_power_factor_microvolt_per_K": {"300 K": 157, "600 K": 135, "900 K": 140}, "gap_of_these_bands_eV": 0.71}, "ground_state": {"method": "r²SCAN+rVV10", "program": "dft", "energy_above_hull_meV_per_atom": 14, "magnetic_order": "none"}, "notes_on_the_results": {"notes": ["The undoped crystal's own electrons and holes change the coefficient by 10 μV/K or more up to 10¹⁸ per cm³ at 600 K and up to 10¹⁹ at 900 K, and the second set's often at heavier doping and lower temperature too. Those values hang on the gap, and on giving electrons and holes the same relaxation time. r²SCAN usually makes a gap too narrow. HSE06 gives these bands a gap of 1.28 eV.", "The bands have a gap of 0.71 eV, against a gap of 0.72 eV without spin–orbit coupling.", "Within 0.3 eV of their top, the valence bands have maxima at Γ (one valley), at Γ (one valley, 0.03 eV lower), at Γ (one valley, 0.18 eV lower) and at the zone-boundary point k = (0, 0, 0.5) (one valley, 0.28 eV lower). Here k is in the reciprocal axes of the conventional cell. Valleys with a barrier of under 15 meV between them count as one. Where two bands cross, the interpolation can make the crossing look like a valley.", "The sums count the calculated bands' states within 1.2 eV of the band edges, with BoltzTraP2's limit on the Fermi function's argument (fd._FD_XMAX) set to 60. For the second set, our script finds the mean squared velocity at each energy in bins of 0.005 meV, on up to eight randomly shifted k-meshes.", "BoltzTraP2 interpolated the bands from 1,441 k-points that symmetry leaves distinct, and misses further points near the edges by about 1 meV. The crystal's lattice planes lie up to 8.2 Å apart, so each k-point near a band edge was put on a line of 12 across the zone, at right angles to those planes. As a check, the sums were repeated with lines of half as many, and with a Fourier series that is smoother from one line to the next, each time with other random shifts. That changes the given tables of Seebeck coefficients and conductivities by 4% or less, with a coefficient's size taken as at least 86 μV/K and at most 500. Any that it changes by over 5%, or doesn't give, is null, as is an axis's coefficient wherever its conductivity is. So is any mass or power factor that rests on one, or itself changes by over 10%, or whose best doping isn't settled.", "The remaining notes are on the crystal's structure and ground state.", "At its size, the gap in r²SCAN+rVV10 is typically 20 to 40% too narrow, by our tests, and can be under half the real one."]}, "run_times": {"this_property": ["r²SCAN single point, 2 runs (9 atoms): 7 s (60 k-points) and 16 s (225 k-points) on 4 vCPUs (AMD EPYC).", "r²SCAN single point with band energies (9 atoms, 120 k-points, bands at 206 k-points): 10 s on 16 vCPUs (AMD EPYC).", "r²SCAN single point with band energies (9 atoms, 120 k-points, bands at 52 k-points): 15 s on 4 vCPUs (AMD EPYC).", "r²SCAN+SOC single point with band energies, 3 runs (9 atoms, 120 k-points): from 12 s (bands at 64 k-points) to 48 s (bands at 269 k-points) on 16 vCPUs, summing to 87 s.", "r²SCAN+SOC single point with band energies, 4 runs (9 atoms, 120 k-points, bands at 221 k-points): 58 to 93 s each on 16 vCPUs (Intel Xeon), summing to 4.6 min.", "BoltzTraP2, band interpolation and Boltzmann transport, 3 runs (9 atoms, 10 bands): from 15 s (1,053 irreducible k-points) to 17 s (1,441 irreducible k-points) on 4 vCPUs (AMD EPYC), summing to 48 s.", "BoltzTraP2, band interpolation and search for valleys (9 atoms, 10 bands, 563 irreducible k-points): 5 s on 4 vCPUs (AMD EPYC).", "Together these used 1.8 vCPU-hours."]}}